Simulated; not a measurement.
{"formula": "BeS", "space_group": "P6_3mc", "property": "large polarons", "method": {"name": "r²SCAN, by Fröhlich's model and Feynman's solution of it, from the band masses, the Born charges and the vibrations at Γ", "program": "dft", "known_error": "In our tests on six simple semiconductors and halides, the electrons' coupling lay within 20% of the value that follows from measurements in five (listed by Devreese, arXiv:cond-mat/0004497) and was half of it in CuCl (whose measured phonon we took from memory), and holes, edges of d or f bands and compounds of Pb, Bi or Po weren't tested."}, "notes": ["Masses are in electron masses, at the polar phonons' energy from each band edge, and α is the Fröhlich coupling. The model leaves out short-range forces, which can trap a carrier whatever its α.", "The remaining notes are on the crystal's structure and ground state.", "The gap in r²SCAN is typically 20 to 30% too narrow, by our tests."], "values": {"electron_frohlich_coupling": 0.498, "electron_polaron_binding_meV": 42, "electron_polaron_mass_m_e": 0.46, "hole_frohlich_coupling": 0.705, "hole_polaron_binding_meV": 59, "hole_polaron_mass_m_e": 1.1, "mean_longitudinal_polar_phonon_meV": 83}, "structure": {"cell": {"a": 3.434, "c": 5.661}, "sites": [["Be", "2b", "1/3", "2/3", 0], ["S", "2b", "1/3", "2/3", 0.374]], "relaxed_in": "r²SCAN", "starting_structure": "a calculated one from the Alexandria database"}, "ground_state": {"method": "r²SCAN", "program": "dft", "energy_above_hull_meV_per_atom": 8, "magnetic_order": "none"}, "notes_on_the_results": {"notes": ["ε∞ is 4.94 and ε₀ is 7.02, and 1/ε∞ − 1/ε₀, as a mean over directions, is 0.0598. The longitudinal polar modes that screen most lie at about 83 meV.", "Electrons, at K: the conductivity mass is 0.42, and α uses ⟨√m⟩² = 0.43. Summed over the polar modes, α is 0.50, and with a mean phonon of 83 meV the length √(ħ/2mω) is 10.4 Å. The polaron is bound by 41.6 meV, and its mass is 0.46.", "Holes, at Γ: the conductivity mass is 0.95, and α uses ⟨√m⟩² = 0.85, over 2 bands. Summed over the polar modes, α is 0.70, and with a mean phonon of 83 meV the length √(ħ/2mω) is 7.4 Å. The polaron is bound by 59.1 meV, and its mass is 1.1. By direction and band, the masses run from about 0.27 to 1.4 or more, so one mass stands for them only roughly.", "The remaining notes are on the crystal's structure and ground state.", "The crystal lies 8 meV per atom above another structure of this formula, a measured one (COD 9008836) in space group F-43m."]}, "run_times": {"this_property": ["r²SCAN DFPT Γ-point phonons, permittivity and Born charges with their ground state (4 atoms, 196 k-points, further k-points of its own for the field's response): 13 s on 4 vCPUs (Intel Xeon).", "r²SCAN single point with band energies, 3 runs (4 atoms, 196 k-points): from 4 s (bands at 1 k-point) to 5 s (bands at 42 k-points) on 4 vCPUs (Intel Xeon), summing to 14 s.", "Together these used 1.8 vCPU-minutes."]}}